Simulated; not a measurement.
{"formula": "Mg2ZrNbN4", "space_group": "P2/m", "property": "orbital make-up of the electronic states", "method": {"name": "r²SCAN, with Löwdin's projections of the states", "program": "our DFT code", "known_error": "In our tests on 61 crystals, our DFT code and VASP agreed within 0.05 eV on a centre and 1 point on a share nine times in ten, but another choice of orbitals often changes a share by 10 to 60% of itself, and typically moves a centre by 0.1 eV, or by 0.3 for an early metal's d and 0.7 for a metal's p."}, "notes": ["Our DFT code projects the states on free atoms' orbitals, made orthogonal by Löwdin's method, and our own script averages over energy, so counts and shares are approximate.", "A shell's centre is the mean energy of the middle 80% of its filled states, over all its element's atoms, and its marks are the means around their 10% and 90% points. Its count includes its share of the bonds, so a formally empty shell has one too.", "What a shell has below the lowest energy that is counted, as in the 2s bands of N, O and F, is left out, so its count can be short.", "Energies are from the Fermi level, and states are counted down to −12 eV. A shell may have gaps between its marks, so its centre is a mean and needn't be a level. Weight in a distant band can pull a mark far out, and the centre too.", "Densities of states are of both spins, and are converged to about 5%, except beside narrow peaks and in dips. Those at the Fermi level are averaged over about 0.1 eV, so beside a steep edge they take in its tail.", "The rest of the states lies in shells that aren't named, such as most elements' outer s, or in no orbital, as between the atoms. Most metals' empty p shells aren't projected on, so their neighbours' counts and shares take in part of that weight."], "structure": {"cell": {"a": 5.44, "b": 3.128, "c": 5.437, "beta": 109.28}, "sites": [["Mg", "1a", 0, 0, 0], ["Mg", "1e", 0.5, 0.5, 0], ["Zr", "1f", 0, 0.5, 0.5], ["Nb", "1g", 0.5, 0, 0.5], ["N", "2m", 0.2554, 0, 0.7411], ["N", "2n", 0.2572, 0.5, 0.2577]], "relaxed_in": "r²SCAN", "starting_structure": "a calculated one from the Alexandria database"}, "values": {"filled_shells": {"Zr 4d": {"electrons_per_atom": 2.2, "centre_eV": -4.93, "lower_mark_eV": -6.8, "upper_mark_eV": -2.2}, "Nb 4d": {"electrons_per_atom": 3.1, "centre_eV": -4.75, "lower_mark_eV": -6.8, "upper_mark_eV": -0.6}, "N 2p": {"electrons_per_atom": 4.4, "centre_eV": -4.43, "lower_mark_eV": -6.5, "upper_mark_eV": -2.7}}, "states_at_the_fermi_level_per_eV_per_atom": 0.22, "mean_states_per_eV_per_atom_in_ranges_from_the_fermi_level": {"−1.5 to 0 eV": 0.083, "−0.3 to 0 eV": 0.2, "0 to 0.3 eV": 0.26, "0 to 1.5 eV": 0.35}, "shares_at_the_fermi_level_percent": {"Nb 4d": 50, "N 2p": 27, "Zr 4d": 16, "the rest": 7}, "states_at_the_fermi_level_per_eV_per_atom_of_its_element": {"Zr 4d": 0.28, "Nb 4d": 0.89, "N 2p": 0.12}}, "ground_state": {"method": "r²SCAN", "program": "our DFT code", "energy_above_hull_meV_per_atom": 69, "magnetic_order": "none"}, "notes_on_the_results": {"notes": ["Within 1.5 eV of the Fermi level the density of states, per eV and atom and averaged over about 0.1 eV, is highest (0.49) at +0.75 eV. It stays above half of that from +0.12 to +1.48 eV. Unaveraged, it is under 0.002, as in a gap or a very light band, from about −1.93 to −1.23 eV."]}, "run_times": {"this_property": ["Our DFT code, r²SCAN single point with density of states (8 atoms, 539 k-points, 3,549-point k-mesh for the density of states): 12 s on 16 vCPUs (AMD EPYC)."]}}